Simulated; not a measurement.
{"material": "amorphous SiO₂/largely crystalline HfO₂ with an oxide layer of 75% Al and 25% Ag", "family": "dipole layers between amorphous silica and largely crystalline hafnia", "design": {"dopant": "Al", "codopant": "Ag", "share": 25}, "added_cations_1e14_per_cm2": {"Ag": 1.81, "Al": 5.44}, "method": "Learned potentials made this structure. NEP89 quenched the two films, and PET-MAD relaxed them, and then, with every mass set to 25 u, melted the middle of the stack at 5000 K, held it at 3200 K for 4.5 ps, cooled it to 1400 K in 9 ps and then to 100 K, and relaxed it. r²SCAN at 500 eV (PAW, Γ point, dipole correction) then relaxed it for up to 12 steps, towards 0.12 eV/Å. Atoms tagged 0 stayed where the potentials put them, and those tagged 2 moved as one body. The undoped stacks' and crystalline oxides' values were calculated beforehand in the DFT code, with the same PAW files. A threshold shift is the vacuum step of a blank, which is the same stack with a layer of HfO₂, less this stack's.", "check_against_measurements": "This method missed its check: for six elements, differences between mean shifts were 0.32 V off, where 0.25 was allowed and predicting no change gives 0.44. That supports a large change's direction, and not its size. The other quantities are unchecked. No measured shift was compared for Ag. Measured with Al alone, in other stacks: +40 mV for each 10¹⁴/cm² (Suarez-Segovia et al., IEEE Electron Device Letters), and +0.12 V for 0.56 nm of its oxide (Zheng et al., IEEE Transactions on Electron Devices, 2022).", "limits": "There is no silicon channel, gate metal or fixed charge, and the layer was put at the interface by hand. The potentials have no explicit long-range electrostatics. PET-MAD's energies favour large dipoles more than r²SCAN's do, so it probably exaggerates differences between layers. The slab's free faces can set its gap. The melt's height is fixed by an assumed volume for each oxide, which the added thickness mostly repeats.", "note": "This is one small glass. Its step scatters from glass to glass by 0.6 to 1.2 V, depending on the layer, so only the mean of many is a prediction. A state's shares are as the DFT code divides it among the atoms, and another division would give other shares.", "zero_of_the_shifts": "The blank only adds HfO₂ to HfO₂, which should shift nothing, yet its vacuum step lies 0.26 ± 0.05 V from that of the stack with no layer, for an unknown cause. So the zero of these shifts is unsure by about that much, and those from the blank were mostly more negative than the measured ones.", "threshold_shift_of_all_cells_V": {"mean": -0.353, "standard_error": 0.078, "cells": 125, "mean_from_the_stack_with_no_layer": -0.095}, "r2SCAN": {"vacuum_step_hafnia_less_silica_eV": -1.417, "slab_gap_eV": 3.156, "highest_filled_state_shares": {"Si": 0.02, "O": 0.43, "Hf": 0.0, "Al": 0.0, "Ag": 0.55}, "lowest_empty_state_shares": {"Si": 0.0, "O": 0.39, "Hf": 0.6, "Al": 0.0, "Ag": 0.0}, "threshold_shift_V": 0.796, "largest_force_left_eV_per_angstrom": 0.09, "dopants": {"Ag": {"effective_coordination_number": 2.35, "oxygen_bond_angstrom": 2.288, "share_of_its_oxygens_on_Si": 0.8, "share_of_its_oxygens_on_Hf": 0.2}, "Al": {"effective_coordination_number": 4.35, "oxygen_bond_angstrom": 1.817, "share_of_its_oxygens_on_Si": 0.36, "share_of_its_oxygens_on_Hf": 0.64}}, "Si_O_Si_bridges": 43, "oxygens_on_one_Si": 10, "O_O_bonds": 0}, "structure_from_the_learned_potentials": {"cell_angstrom": [10.5, 10.5, 29.0], "elements": "Si O O Si Si O O O O Si O O O Si O Si O Si O O O O Si O Si Si Si Si O O Si O O O Si Si Si Si O O O O Si O O O Si O O O O O O O O Si O O O O O O O O O Si O Si O Si O Si O O O Hf O O Hf O Hf Hf Hf O O Hf Hf O Hf O O O Hf O Hf O O O O O Hf Hf O O Hf O Hf O O O O O O Hf Hf O O Hf O O O O O Hf O Hf O O O Hf O Hf O O O Hf Hf O O Hf O O O O O Al O O Al O Al O O Ag Ag Al O O O O Al Al", "tags": "011110101110101011011100011100110011010010000101001111111101111000100001212211212121211222211211112122212211112111122122121122222212211212112121111111111111111111", "positions_angstrom": [[6.169, 8.598, 8.686], [3.458, 0.342, 14.024], [9.571, 3.149, 9.847], [8.845, 9.95, 11.355], [7.611, 6.175, 12.016], [3.147, 6.063, 6.926], [2.682, 5.297, 11.352], [7.966, 6.501, 6.183], [5.437, 8.192, 10.06], [2.314, 10.467, 15.111], [0.13, 5.413, 14.5], [3.481, 0.656, 8.346], [4.492, 4.759, 13.43], [1.668, 5.991, 7.616], [4.787, 9.213, 12.386], [1.436, 3.488, 6.317], [2.18, 9.065, 13.014], [3.411, 9.995, 12.625], [7.749, 8.847, 8.877], [2.007, 3.96, 13.515], [5.148, 1.264, 10.344], [8.046, 7.014, 10.718], [9.06, 3.06, 6.663], [9.16, 4.525, 7.307], [2.323, 1.757, 8.534], [9.542, 4.247, 11.027], [4.992, 3.192, 13.645], [1.48, 6.114, 10.602], [2.502, 4.258, 5.304], [5.231, 5.897, 5.526], [8.785, 7.847, 9.605], [7.982, 4.678, 11.337], [0.892, 1.212, 9.055], [1.892, 6.64, 9.096], [5.974, 8.447, 11.579], [0.405, 4.038, 13.792], [6.396, 6.218, 6.67], [1.447, 7.646, 13.131], [6.425, 4.864, 7.607], [9.197, 1.808, 7.696], [8.41, 6.291, 13.348], [5.918, 7.503, 7.526], [6.14, 3.351, 7.03], [2.119, 2.193, 6.981], [5.834, 2.175, 8.1], [2.922, 2.615, 9.829], [3.899, 4.96, 5.954], [1.087, 7.311, 11.597], [10.445, 3.09, 5.723], [4.702, 3.563, 6.281], [9.3, 10.149, 12.88], [0.16, 7.95, 14.072], [0.075, 5.337, 10.436], [10.154, 3.687, 12.391], [4.582, 2.666, 15.101], [3.752, 1.826, 11.02], [4.166, 2.577, 12.34], [8.999, 0.782, 10.32], [7.493, 2.953, 6.148], [6.556, 2.875, 13.448], [6.173, 6.965, 12.245], [9.715, 8.865, 10.46], [2.954, 0.469, 11.423], [9.209, 6.753, 8.514], [0.376, 6.528, 6.696], [5.028, 0.92, 8.765], [7.248, 9.494, 11.507], [9.854, 1.72, 9.179], [5.696, 10.062, 8.265], [9.309, 6.097, 7.066], [1.32, 4.409, 7.677], [2.984, 5.144, 12.983], [7.334, 10.138, 21.878], [7.413, 8.627, 17.902], [2.081, 2.403, 23.644], [5.585, 3.774, 22.168], [9.055, 0.299, 15.964], [8.585, 8.242, 15.313], [3.836, 6.358, 23.271], [4.065, 8.504, 17.995], [2.084, 3.773, 22.171], [5.687, 10.114, 18.425], [9.084, 9.024, 22.171], [5.635, 1.032, 19.878], [5.587, 5.212, 23.695], [7.414, 2.177, 19.56], [0.217, 7.232, 19.561], [7.333, 7.612, 21.687], [0.336, 6.359, 23.271], [0.332, 7.611, 21.687], [9.084, 7.654, 23.644], [5.642, 8.748, 20.012], [2.074, 9.914, 18.394], [5.586, 10.462, 23.694], [0.102, 1.583, 16.148], [5.147, 0.027, 16.385], [9.13, 3.48, 20.018], [0.369, 0.556, 17.975], [2.081, 7.652, 23.646], [0.323, 8.588, 18.108], [2.084, 9.023, 22.172], [7.336, 6.359, 23.27], [3.829, 7.611, 21.688], [7.32, 3.593, 18.073], [0.334, 1.11, 23.269], [0.334, 10.137, 21.881], [0.239, 2.138, 19.522], [3.637, 5.562, 18.251], [2.211, 8.803, 20.003], [2.556, 6.574, 13.646], [0.33, 2.361, 21.684], [4.371, 2.912, 17.794], [0.504, 5.53, 18.241], [9.039, 4.818, 17.891], [7.223, 7.327, 19.551], [9.084, 10.462, 23.694], [3.828, 2.361, 21.685], [5.507, 4.686, 18.392], [0.336, 4.888, 21.881], [2.085, 10.461, 23.695], [2.087, 3.526, 19.801], [5.582, 2.404, 23.64], [2.048, 6.348, 20.038], [3.853, 7.275, 19.61], [2.087, 5.211, 23.696], [3.835, 1.11, 23.269], [9.082, 2.404, 23.64], [3.835, 4.887, 21.881], [5.582, 7.654, 23.642], [9.085, 3.775, 22.169], [5.535, 6.16, 19.925], [7.335, 1.11, 23.267], [3.834, 10.137, 21.881], [10.2, 3.01, 17.649], [7.38, 0.688, 18.114], [5.584, 9.025, 22.17], [3.823, 2.047, 19.606], [7.33, 2.363, 21.684], [5.54, 3.523, 20.045], [9.067, 9.959, 18.29], [9.086, 5.212, 23.694], [9.011, 8.708, 19.986], [7.335, 4.89, 21.879], [1.977, 1.004, 19.779], [2.364, 1.257, 16.183], [4.186, 1.664, 16.454], [0.726, 10.478, 14.846], [3.801, 0.503, 18.288], [9.426, 6.663, 14.71], [5.733, 7.758, 15.792], [2.064, 5.029, 18.874], [10.426, 2.832, 14.735], [6.798, 6.17, 17.815], [7.532, 1.528, 14.84], [7.36, 2.096, 11.56], [4.475, 8.81, 16.223], [8.7, 5.992, 16.294], [8.925, 6.189, 19.445], [2.736, 9.165, 15.973], [9.142, 0.912, 19.777], [9.639, 9.503, 14.524], [7.336, 7.411, 16.397]]}, "structure_after_r2SCAN": {"cell_angstrom": [10.5, 10.5, 29.0], "elements": "Si O O Si Si O O O O Si O O O Si O Si O Si O O O O Si O Si Si Si Si O O Si O O O Si Si Si Si O O O O Si O O O Si O O O O O O O O Si O O O O O O O O O Si O Si O Si O Si O O O Hf O O Hf O Hf Hf Hf O O Hf Hf O Hf O O O Hf O Hf O O O O O Hf Hf O O Hf O Hf O O O O O O Hf Hf O O Hf O O O O O Hf O Hf O O O Hf O Hf O O O Hf Hf O O Hf O O O O O Al O O Al O Al O O Ag Ag Al O O O O Al Al", "tags": "011110101110101011011100011100110011010010000101001111111101111000100001212211212121211222211211112122212211112111122122121122222212211212112121111111111111111111", "positions_angstrom": [[6.169, 8.598, 8.686], [3.606, 0.455, 13.956], [9.61, 3.184, 9.797], [8.936, 9.979, 11.319], [7.704, 6.217, 12.042], [3.147, 6.063, 6.926], [2.778, 5.366, 11.321], [7.966, 6.501, 6.183], [5.472, 8.21, 10.075], [2.463, 10.632, 15.048], [0.222, 5.564, 14.172], [3.481, 0.656, 8.346], [4.604, 4.814, 13.347], [1.668, 5.991, 7.616], [4.918, 9.296, 12.381], [1.436, 3.488, 6.317], [2.351, 9.085, 13.058], [3.525, 10.046, 12.6], [7.749, 8.847, 8.877], [2.097, 3.993, 13.449], [5.166, 1.271, 10.336], [8.285, 7.088, 10.828], [9.06, 3.06, 6.663], [9.16, 4.525, 7.307], [2.323, 1.757, 8.534], [9.604, 4.246, 11.007], [5.071, 3.245, 13.583], [1.538, 6.159, 10.617], [2.502, 4.258, 5.304], [5.231, 5.897, 5.526], [8.842, 7.888, 9.589], [8.071, 4.728, 11.362], [0.892, 1.212, 9.055], [1.892, 6.64, 9.096], [6.063, 8.483, 11.571], [0.484, 4.095, 13.671], [6.396, 6.218, 6.67], [1.579, 7.68, 13.139], [6.425, 4.864, 7.607], [9.197, 1.808, 7.696], [8.357, 6.338, 13.454], [5.918, 7.503, 7.526], [6.14, 3.351, 7.03], [2.119, 2.193, 6.981], [5.834, 2.175, 8.1], [2.933, 2.632, 9.813], [3.899, 4.96, 5.954], [1.186, 7.383, 11.603], [10.445, 3.09, 5.723], [4.702, 3.563, 6.281], [9.45, 10.197, 12.822], [0.313, 8.055, 14.087], [0.146, 5.362, 10.504], [10.238, 3.578, 12.321], [4.638, 2.796, 15.051], [3.78, 1.854, 10.999], [4.221, 2.622, 12.3], [8.994, 0.832, 10.32], [7.493, 2.953, 6.148], [6.627, 2.882, 13.415], [6.249, 6.985, 12.179], [9.803, 8.964, 10.341], [2.99, 0.49, 11.407], [9.209, 6.753, 8.514], [0.376, 6.528, 6.696], [5.028, 0.92, 8.765], [7.35, 9.508, 11.503], [9.854, 1.72, 9.179], [5.696, 10.062, 8.265], [9.309, 6.097, 7.066], [1.32, 4.409, 7.677], [3.087, 5.186, 12.94], [7.558, 10.434, 21.794], [7.621, 8.908, 17.818], [2.305, 2.699, 23.56], [5.809, 4.07, 22.085], [9.279, 0.42, 15.992], [8.727, 8.401, 15.236], [4.06, 6.654, 23.187], [4.307, 8.795, 17.941], [2.308, 4.069, 22.087], [5.901, 10.386, 18.341], [9.308, 9.32, 22.087], [5.825, 1.302, 19.79], [5.811, 5.509, 23.611], [7.615, 2.455, 19.484], [0.432, 7.5, 19.48], [7.557, 7.908, 21.603], [0.56, 6.656, 23.187], [0.555, 7.908, 21.603], [9.308, 7.95, 23.56], [5.872, 9.033, 19.934], [2.294, 10.177, 18.312], [5.81, 10.759, 23.61], [0.303, 1.751, 16.098], [5.365, 0.252, 16.298], [9.363, 3.768, 19.932], [0.577, 0.809, 17.957], [2.305, 7.949, 23.562], [0.558, 8.849, 18.034], [2.307, 9.32, 22.089], [7.56, 6.655, 23.186], [4.053, 7.908, 21.604], [7.541, 3.878, 18.018], [0.558, 1.406, 23.185], [0.558, 10.433, 21.797], [0.463, 2.39, 19.461], [3.862, 5.859, 18.193], [2.459, 9.091, 19.924], [2.689, 6.606, 13.637], [0.554, 2.657, 21.601], [4.578, 3.21, 17.714], [0.745, 5.798, 18.179], [9.317, 5.023, 17.853], [7.444, 7.602, 19.466], [9.308, 10.758, 23.611], [4.052, 2.657, 21.601], [5.728, 4.972, 18.306], [0.56, 5.184, 21.798], [2.309, 10.758, 23.611], [2.316, 3.818, 19.738], [5.806, 2.7, 23.556], [2.27, 6.629, 19.976], [4.083, 7.547, 19.542], [2.311, 5.507, 23.612], [4.059, 1.406, 23.185], [9.306, 2.7, 23.556], [4.059, 5.184, 21.797], [5.806, 7.95, 23.559], [9.309, 4.071, 22.085], [5.773, 6.43, 19.862], [7.559, 1.407, 23.184], [4.058, 10.433, 21.797], [10.462, 3.24, 17.59], [7.585, 0.979, 18.037], [5.808, 9.321, 22.086], [4.04, 2.349, 19.523], [7.554, 2.66, 21.6], [5.752, 3.804, 19.965], [9.269, 10.233, 18.22], [9.31, 5.509, 23.611], [9.231, 8.976, 19.908], [7.559, 5.186, 21.795], [2.221, 1.278, 19.706], [2.493, 1.44, 16.101], [4.329, 1.859, 16.457], [0.881, 10.638, 14.762], [4.004, 0.836, 18.137], [9.542, 6.78, 14.643], [5.901, 7.991, 15.696], [2.3, 5.315, 18.808], [10.46, 3.028, 14.749], [6.958, 6.488, 17.713], [7.552, 1.536, 14.899], [7.436, 2.067, 11.596], [4.672, 9.049, 16.151], [8.956, 6.157, 16.266], [9.139, 6.464, 19.35], [2.911, 9.387, 15.98], [9.337, 1.198, 19.711], [9.823, 9.617, 14.477], [7.493, 7.649, 16.322]]}, "run_times": ["melt and quench of 2 cells with the learned potential PET-MAD, 64 runs (162 atoms): 2,179 to 6,500 s each on 4 vCPUs (AMD EPYC, Intel Xeon).", "r²SCAN relaxation, 127 runs (162 atoms): 92 to 948 s each on 16 vCPUs (AMD EPYC, Intel Xeon).", "HSE06 single point, 4 runs (162 atoms): 328 to 1,134 s each on 16 vCPUs (AMD EPYC, Intel Xeon)."]}